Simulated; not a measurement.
{"formula": "CePtCl6", "space_group": "C2/m", "property": "spin–orbit splittings at the band edges", "method": {"name": "r²SCAN with spin–orbit coupling", "program": "dft", "known_error": "In our tests on 11 semiconductors with no atom heavier than tellurium, r²SCAN's split-off energies were typically 5% under the measured ones (in Carrier and Wei, arXiv:cond-mat/0403409), while its gaps are usually too narrow, and its spin splittings have had only one test against measurement (Sakano et al., arXiv:1205.3005)."}, "notes": ["The bands, and so the gap, were made self-consistent with spin–orbit coupling, with no atom moved.", "The crystal has an inversion, which with time reversal keeps every level twofold, so no band's spins are split.", "Coordinates of k are in the reciprocal axes of the conventional cell.", "The remaining notes are on the crystal's structure and ground state.", "With spin–orbit coupling a gap in r²SCAN+rVV10 is usually too narrow, so it needn't be nearer the real one than the gap without."], "caution": "The crystal's structure or ground state is in some doubt; see the notes after the results.", "values": {"r²SCAN_gap_without_the_coupling_eV": 0.78, "r²SCAN_gap_with_the_coupling_eV": 0.52, "valence_top_at": "near k = (0.28, 0.99, −0.04)", "conduction_bottom_at": "near k = (0.56, 0, −0.06)", "valence_spin_splitting_meV": 0, "valence_spin_splitting_coefficient_α_eV_Å": 0, "conduction_spin_splitting_meV": 0, "conduction_spin_splitting_coefficient_α_eV_Å": 0}, "structure": {"cell": {"a": 6.724, "b": 10.458, "c": 7.293, "beta": 121.85}, "sites": [["Ce", "2a", 0, 0, 0], ["Pt", "2c", 0, 0, 0.5], ["Cl", "4i", 0.4415, 0, 0.2243], ["Cl", "8j", 0.0152, 0.1648, 0.7204]], "relaxed_in": "r²SCAN+rVV10", "starting_structure": "a calculated one from the Alexandria database"}, "ground_state": {"method": "r²SCAN+rVV10", "program": "dft", "energy_above_hull_meV_per_atom": 122, "magnetic_order": "none"}, "notes_on_the_results": {"notes": ["Without the coupling, the conduction edge at the zone-boundary point k = (0, 1, 0) has three levels within 110 meV. With it, the second pair of levels there lies 88 meV higher than the first, and the third 337 meV higher. The closest fit to one threefold level has a split-off energy of 282 meV, with the reverse of the coupling's sign in p orbitals. That doesn't count as a value, since they may be unrelated f levels of Ce.", "Without the coupling, the valence edge isn't a threefold level that lies clear of the other bands, so it gets no split-off energy.", "The remaining notes are on the crystal's structure and ground state.", "In our tests on compounds of Rh, Ir, Pd, Pt or Au with oxygen or a halogen, so narrow a gap in r²SCAN+rVV10 was typically 45 to 65% narrower than HSE06's, which may itself be too wide."]}, "run_times": {"this_property": ["r²SCAN single point, 2 runs (8 atoms): 8 s (48 k-points) and 15 s (180 k-points) on 4 vCPUs (Intel Xeon).", "r²SCAN single point with band energies (8 atoms, 96 k-points, bands at 194 k-points): 10 s on 16 vCPUs (Intel Xeon).", "r²SCAN single point with band energies, 2 runs (8 atoms, 96 k-points): 15 s (bands at 45 k-points) and 16 s (bands at 75 k-points) on 4 vCPUs (Intel Xeon).", "r²SCAN+SOC single point with band energies (8 atoms, 84 k-points, with a search for the band edges over many further k-points): 20 s on 16 vCPUs (Intel Xeon).", "Together these used 12 vCPU-minutes."]}}